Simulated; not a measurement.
{"formula": "Ta4SiC2As", "space_group": "P-6m2", "property": "orbital make-up of the electronic states", "method": {"name": "r²SCAN, with Löwdin's projections of the states", "program": "our DFT code", "known_error": "In our tests on 61 crystals, our DFT code and VASP agreed within 0.05 eV on a centre and 1 point on a share nine times in ten, but another choice of orbitals often changes a share by 10 to 60% of itself, and typically moves a centre by 0.1 eV, or by 0.3 for an early metal's d and 0.7 for a metal's p."}, "notes": ["Our DFT code projects the states on free atoms' orbitals, made orthogonal by Löwdin's method, and our own script averages over energy, so counts and shares are approximate.", "A shell's centre is the mean energy of the middle 80% of its filled states, over all its element's atoms, and its marks are the means around their 10% and 90% points. Its count includes its share of the bonds, so a formally empty shell has one too.", "Energies are from the Fermi level, and states are counted down to −17 eV. A shell may have gaps between its marks, so its centre is a mean and needn't be a level. Weight in a distant band can pull a mark far out, and the centre too.", "Densities of states are of both spins, and are converged to about 5%, except beside narrow peaks and in dips. Those at the Fermi level are averaged over about 0.1 eV, so beside a steep edge they take in its tail.", "The rest of the states lies in shells that aren't named, such as most elements' outer s, or in no orbital, as between the atoms. Most metals' empty p shells aren't projected on, so their neighbours' counts and shares take in part of that weight.", "These states are calculated without spin–orbit coupling, which would split Ta 5d."], "values": {"filled_shells": {"Ta 5d": {"electrons_per_atom": 4.0, "centre_eV": -4.0, "lower_mark_eV": null, "upper_mark_eV": -1.0}, "Si 3p": {"electrons_per_atom": 2.9, "centre_eV": -3.43, "lower_mark_eV": -7.0, "upper_mark_eV": -0.9}, "C 2p": {"electrons_per_atom": 3.3, "centre_eV": -5.26, "lower_mark_eV": -7.1, "upper_mark_eV": -3.4}, "As 4s": {"electrons_per_atom": 1.5, "centre_eV": -12.44, "lower_mark_eV": -13.9, "upper_mark_eV": -8.6}, "As 4p": {"electrons_per_atom": 3.7, "centre_eV": -4.56, "lower_mark_eV": -7.3, "upper_mark_eV": -1.8}}, "states_at_the_fermi_level_per_eV_per_atom": 0.23, "mean_states_per_eV_per_atom_in_ranges_from_the_fermi_level": {"−1.5 to 0 eV": 0.3, "−0.3 to 0 eV": 0.21, "0 to 0.3 eV": 0.28, "0 to 1.5 eV": 0.38}, "shares_at_the_fermi_level_percent": {"Ta 5d": 78, "C 2p": 6, "Si 3p": 6, "As 4p": 5, "As 4s": 1, "the rest": 4}, "states_at_the_fermi_level_per_eV_per_atom_of_its_element": {"Ta 5d": 0.36, "Si 3p": 0.11, "C 2p": 0.056, "As 4s": 0.013, "As 4p": 0.087}}, "structure": {"cell": {"a": 3.289, "c": 11.93}, "sites": [["Ta", "2g", 0, 0, 0.3449], ["Ta", "2h", "1/3", "2/3", 0.1527], ["Si", "1a", 0, 0, 0], ["C", "2i", "2/3", "1/3", 0.2494], ["As", "1d", "1/3", "2/3", 0.5]], "relaxed_in": "r²SCAN", "starting_structure": "a calculated one from the Open Quantum Materials Database"}, "ground_state": {"method": "r²SCAN", "program": "our DFT code", "energy_above_hull_meV_per_atom": 49, "magnetic_order": "none"}, "notes_on_the_results": {"notes": ["Part of Ta 5d lies far down, among the s bands, which pull its lower mark down to −9.4 eV, so that isn't given as a value.", "Within 1.5 eV of the Fermi level the density of states, per eV and atom and averaged over about 0.1 eV, is highest (0.62) at the upper end of that range. Within 1.5 eV of the Fermi level it is lowest (0.20) at −0.10 eV."]}, "run_times": {"this_property": ["Our DFT code, r²SCAN single point with density of states (8 atoms, 432 k-points, 3,174-point k-mesh for the density of states): 44 s on 4 vCPUs (AMD EPYC)."]}}